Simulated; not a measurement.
{"formula": "KPu2I6", "space_group": "P-31m", "property": "Bader charges", "method": {"name": "r²SCAN+U (U = 1 eV on Pu), with Bader's analysis of the density", "program": "our DFT code", "known_error": "In our tests on over 100 crystals, our DFT code's and VASP's mean charges of an element differed by 0.01 e in the median, and by about 0.3 e at most, in perchlorates, where our DFT code's match a calculation with all the electrons."}, "notes": ["A Bader charge is not an oxidation state: in a salt it's usually smaller, and in an alloy it also counts how the atoms share the space.", "Our own script averages the atoms' charges, and gives any maximum of the density on a bond between two like atoms of a non-metal or metalloid to those atoms.", "The values leave out spin–orbit coupling.", "The remaining notes are on the crystal's structure and ground state.", "In our tests, r²SCAN+U put plutonium's dihalides, Pu₂Cl₅ and Pu₂Br₅ 40 to 110 meV per atom below mixtures of the metal and the trihalide. That is doubtful, since a study of the phase diagram of Pu and PuCl₃ found no lower chloride (Los Alamos report LADC-5728).", "An order of f orbitals can distort a crystal far more here than it really does.", "r²SCAN+U can choose the wrong magnetic order, or give one to a crystal that really has none."], "caution": "The crystal's structure or ground state is in some doubt; see the notes after the results.", "values": {"mean_charges_e": {"K": 0.86, "Pu": 1.65, "I": -0.69}, "mean_basin_volumes_Å3": {"K": 24.4, "Pu": 24.6, "I": 57.6}}, "structure": {"cell": {"a": 8.114, "c": 7.657}, "sites": [["K", "1a", 0, 0, 0], ["Pu", "2d", "1/3", "2/3", 0.5], ["I", "6k", 0.3627, 0, 0.2591]], "relaxed_in": "r²SCAN+U (U = 1 eV on Pu)", "starting_structure": "a guess, made by putting other elements into another crystal's structure, and relaxing or resizing it with learned potentials"}, "ground_state": {"method": "r²SCAN+U", "program": "our DFT code", "energy_above_hull_meV_per_atom": 0, "magnetic_order": "ferromagnetic", "kind_of_order_is_decided_in_this_method": false}, "notes_on_the_results": {"notes": ["The basins leave out 4% of the cell, where the density is under 0.001 electrons per bohr³.", "The remaining notes are on the crystal's structure and ground state.", "The ground state's moments on plutonium are the spins alone, without the orbital moments that spin–orbit coupling brings. The real moments on plutonium, and their order, may be quite different, or they may vanish.", "The magnetic order is undecided, since the lowest states are too close to rank with confidence.", "An order of the f orbitals strains the crystal by up to 1.1% and shifts atoms by up to 0.03 Å, which is averaged out in the structure that is given."]}, "run_times": {"this_property": ["Our DFT code, r²SCAN+U single point with Bader charges (9 atoms, 96 k-points, spin-polarised): 63 s on 16 vCPUs (Intel Xeon)."]}}